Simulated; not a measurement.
{"formula": "Zr3PdPt2InAl2", "space_group": "Amm2", "property": "Bader charges", "method": {"name": "r²SCAN, with Bader's analysis of the density", "program": "our DFT code", "known_error": "In our tests on over 100 crystals, our DFT code's and VASP's mean charges of an element differed by 0.01 e in the median, and by about 0.3 e at most, in perchlorates, where our DFT code's match a calculation with all the electrons."}, "notes": ["A Bader charge is not an oxidation state: in a salt it's usually smaller, and in an alloy it also counts how the atoms share the space.", "Our own script averages the atoms' charges, and gives any maximum of the density on a bond between two like atoms of a non-metal or metalloid to those atoms.", "Electrons between the atoms, as in an electride, count as an atom's unless the density has a maximum there.", "The values leave out spin–orbit coupling."], "values": {"mean_charges_e": {"Zr": 1.7, "Pd": -2.52, "Pt": -2.68, "In": -0.07, "Al": 1.43}, "mean_basin_volumes_Å3": {"Zr": 14.1, "Pd": 26.5, "Pt": 28.6, "In": 19.9, "Al": 9.4}}, "structure": {"cell": {"a": 3.624, "b": 12.451, "c": 7.305}, "sites": [["Zr", "2a", 0, 0, 0], ["Zr", "4d", 0, 0.2051, 0.3993], ["Pd", "2a", 0, 0, 0.6172], ["Pt", "4e", 0.5, 0.1713, 0.0903], ["In", "2b", 0.5, 0, 0.341], ["Al", "4e", 0.5, 0.1292, 0.7293]], "relaxed_in": "r²SCAN", "starting_structure": "a calculated one from the Open Quantum Materials Database"}, "ground_state": {"method": "r²SCAN", "program": "our DFT code", "energy_above_hull_meV_per_atom": 10, "magnetic_order": "none"}, "run_times": {"this_property": ["Our DFT code, r²SCAN single point with Bader charges (9 atoms, 540 k-points): 54 s on 4 vCPUs (AMD EPYC)."]}}